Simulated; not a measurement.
{"formula": "MgGeP2", "space_group": "I-42d", "property": "point defect", "of": {"defect": "O on P's site"}, "method": {"name": "r²SCAN supercell at one k-point, searched from several starting structures in PBEsol, corrected for its size, and set against HSE06's band edges", "program": "VASP 6.6.1, with our DFT code for the band edges and the permittivity, and pydefect 0.10.1 for the correction", "known_error": "Twenty donors' levels were 0.15 eV from measured ones on average, but the seven deeper than 0.1 eV were 0.4 off and the worst 1.4; formation energies were 0.5 eV off for Schottky and Frenkel pairs, nearly all in halides, and a like calculation of neutral oxygen vacancies was 0.8 eV off."}, "notes": ["Charges from +1 to −1 were calculated, in a supercell of 48 atoms whose images lie 10.5 Å apart. There, at one mean-value k-point, away from Γ, VASP relaxed eleven defect structures with PBEsol, and then, with r²SCAN, the best at each charge that the defect held. A relaxation stops, often at its first step in the second functional, once it is predicted to gain under 4 meV more in the first or 8 meV in the second, and that gain is counted. One that runs out of steps may have up to 50 meV left. The size correction (after Kumagai and Oba) uses a static permittivity of 10.4 to 11.0 by axis.", "O₂ is taken as no richer than at 1000 K and 1 bar, and all else is at 0 K.", "Only the nearest neighbours are listed, so longer bonds may be left out.", "The remaining notes are on the crystal's structure and ground state.", "The gap in r²SCAN is typically 20 to 30% too narrow, by our tests."], "values": {"host_band_gap_eV": 2.11, "stable_charges": [1, 0, -1], "transition_levels": [{"charges": "+1/0", "above_valence_band_eV": 0.45, "below_conduction_band_eV": 1.66}, {"charges": "0/-1", "above_valence_band_eV": 1.24, "below_conduction_band_eV": 0.87}], "formation_energy_with_fermi_level_at_valence_band_top_eV": {"+1": 2.21, "0": 2.66, "-1": 3.9}, "formation_energy_with_fermi_level_in_mid_gap_eV": 2.66, "growth_for_these_energies": {"favours_the_defect": "most", "chemical_potentials_from_elements_at_0_K_eV": {"O": -4.7, "P": -0.19}, "in_equilibrium_with": ["solid Mg₃P₂ from the Materials Project", "solid MgP₄ from the Materials Project", "solid MgO from the Materials Project"]}, "unpaired_electrons": {"+1": 0, "0": 1, "-1": 0}, "capture_of_a_carrier": {"charge_before": -1, "captures": "hole", "zero_phonon_line_eV": 1.24, "relaxation_energy_eV": 0.45, "mean_phonon_energy_meV": 29, "huang_rhys_factor": 15.8, "classical_barrier_to_nonradiative_capture_eV": 0.34, "emission_peak_if_radiative_eV": 0.79, "emission_width_at_300_K_eV": 0.38}}, "structure": {"cell": {"a": 5.765, "c": 10.616}, "sites": [["Mg", "4a", 0, 0, 0], ["Ge", "4b", 0, 0, 0.5], ["P", "8d", 0.2804, 0.25, 0.125]], "relaxed_in": "r²SCAN", "starting_structure": "a calculated one from the Materials Project"}, "ground_state": {"method": "r²SCAN", "program": "our DFT code", "energy_above_hull_meV_per_atom": 4, "magnetic_order": "none"}, "notes_on_the_results": {"notes": ["Aligned by the mean electrostatic potential, HSE06's valence-band top lies 0.28 eV below r²SCAN's, and its conduction-band bottom 0.09 eV above r²SCAN's, whose gap is 1.74 eV with the supercell's settings. Unless it is said below, a deep level stays put while those edges move, so its depth changes by that edge's shift.", "At a charge of +1, it has 2 Ge at 2.11 to 2.14 Å and 2 Mg at 2.21 Å, where P had 2 Ge at 2.33 Å and 2 Mg at 2.54 Å. At a charge of 0, with one unpaired electron and 49% of the atoms' spin on one Ge, it has 1 Ge at 1.86 Å and 2 Mg at 2.01 Å, where P had 2 Ge at 2.33 Å and 2 Mg at 2.54 Å (of which 1 Ge is now 3.16 Å away), and lies 0.7 Å off the site. At a charge of −1, it has 1 Ge at 1.84 Å and 2 Mg at 2.00 Å, where P had 2 Ge at 2.33 Å and 2 Mg at 2.54 Å (of which 1 Ge is now 3.08 Å away), and lies 0.9 Å off the site.", "These energies put the crystal 4 meV per atom above its competing phases of other formulas, which is within the functional's error, so it is taken as level with them, which narrows the chemical potentials' range or fixes them.", "At a charge of −1 the defect can capture a hole from the valence-band top, which frees 1.24 eV. The atoms then move, by 3.5 amu^½ Å in mass-weighted distance, and give 0.45 eV to phonons, so the emission peaks at 0.79 eV. Of that relaxation, 0.05 eV is the correction for the cell's size, mostly for the ions' polarisation beyond it. The motion and its forces are only those within the cell. By the forces that set off that motion, the phonons' mean energy is 29 meV, and so the Huang–Rhys factor is 16. That makes the band 0.27 eV wide at half its height in the cold, and 0.38 eV at 300 K. The two states' parabolas cross 0.34 eV up, which is the classical barrier to capture without light. Any error in HSE06's gap passes into these energies. Stiff modes rule the phonons' mean energy, so the Huang–Rhys factor is a lower bound. In our tests in GaN, this method's emission peaks were 0.15 to 0.9 eV too low."]}, "run_times": {"this_property": ["Our DFT code, r²SCAN single point (8 atoms, 75 k-points): 6 s on 4 vCPUs (AMD EPYC).", "Our DFT code, HSE06 single point with band energies (8 atoms, 75 k-points, bands at 2 k-points): 31 s on 16 vCPUs (AMD EPYC).", "Our DFT code, r²SCAN single point with band energies (8 atoms, 5×5×5 k-mesh, bands at 4 k-points): 6 s on 4 vCPUs (AMD EPYC).", "Our DFT code, r²SCAN DFPT Γ-point phonons, permittivity and Born charges with their ground state (8 atoms, 5×5×5 k-mesh, further k-points of its own for the field's response): 55 s on 4 vCPUs (AMD EPYC 9R45).", "pydefect, finite-size charge corrections, 11 runs: 2 to 3 s each on 4 vCPUs, summing to 23 s.", "Its runs, timed or not, include those on the perfect crystal, and any on an element, but not those behind its hull of competing phases."]}}